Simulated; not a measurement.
{"material": "amorphous B₁O₁.₂₉N₀.₁₄ on 4H-SiC", "family": "amorphous insulators on GaN and silicon carbide", "design": {"channel": "4H-SiC", "host": "B", "guest": null, "share": 0.3, "nitrogen": 0.1}, "what": "one periodic stack of amorphous B₁O₁.₂₉N₀.₁₄ and 4H-SiC(0001), with two interfaces", "formula": "B52C120H24N8O78Si120", "method": "Quenched from the melt with the learned potential PET-MAD, and partly relaxed in r²SCAN with the channel's inner planes held. The barriers use this stack's line-up, HSE06 edges for the channel, and dielectric-dependent PBE0 edges for the vibrating glass. The channel is two mirrored halves, whose backs are capped with hydrogen and face each other across a gap.", "check_against_measurements": {"summary": "Barriers for holes were compared with 18 photoemission values from three groups, mostly of simple oxides on GaN. A change of insulator within one group's values was 0.63 eV off, against 1.03 eV for predicting no change, but among the metal oxides alone it was hardly better than predicting no change. Barriers for electrons failed the same check (1.6 eV off, no better than no change), and oxynitrides, the interface's own dipole and the other properties are unchecked.", "properties": {"barrier for holes": {"bar": "missed, with an error in a change of 0.63 eV, where 0.5 was allowed and predicting no change gives 1.03", "least_change_taken_as_resolved": "0.65 eV"}}, "failed": {"barrier for electrons": "an error in a change of 1.63 eV, against a bar of 0.50 and 1.60 for predicting no change"}}, "known_limit": "Against 12 measured cases on GaN and SiC, ten of this method's conduction edges were within about 0.8 eV, as often high as low. MgO's was about 3 eV too low, and that of an oxide of Al and Ti 1.5 eV too high. So a change in the barrier for electrons between insulators was no better than predicting none.", "caveats": ["By our own rule, a cell is partly crystallised if its cations' strongest Bragg peak is over half a perfect crystal's. Glassy ones have 0.15 to 0.4 of it, and some lie between.", "The hybrid's gaps of these glasses can miss those of real films by about 2 eV either way. Silica's is 9.9 eV against a measured 8.9 (Afanas'ev and Stesmans, 2000), and MgO's barriers on GaN are 2.3 eV for holes and 0.1 for electrons, against a measured 1.2 and 2.8 (Supardan and colleagues, 2019)."], "quench_ps": 13.8, "partly_crystallised": false, "strongest_bragg_peak_of_the_cations": 0.155, "barriers_ev": {"electrons": 3.931, "holes": 2.256}, "r2scan_gap_at_one_k_point_ev": 1.216, "largest_force_left_ev_angstrom": 0.185, "structure_from_learned_potential": {"lattice_angstrom": [[9.228, 5.328, 0.0], [-9.228, 5.328, 0.0], [0.0, 0.0, 46.597]], "sites_fractional": [["Si", 0.9991, 0.494, 0.588], ["Si", 0.1639, 0.8318, 0.5882], ["Si", 0.9969, 0.9992, 0.5891], ["Si", 0.1671, 0.3333, 0.5851], ["Si", 0.3354, 0.6716, 0.5879], ["Si", 0.325, 0.1603, 0.5885], ["Si", 0.4867, 0.4968, 0.5896], ["Si", 0.6564, 0.8304, 0.5898], ["Si", 0.4973, 0.9996, 0.5868], ["Si", 0.663, 0.3343, 0.583], ["Si", 0.8281, 0.6642, 0.5879], ["Si", 0.8368, 0.1718, 0.5888], ["C", 0.1639, 0.6644, 0.5756], ["C", 0.3304, 0.9981, 0.5743], ["C", 0.1627, 0.1636, 0.5738], ["C", 0.3313, 0.5033, 0.5733], ["C", 0.4983, 0.8352, 0.5734], ["C", 0.4947, 0.3327, 0.5759], ["C", 0.6594, 0.6636, 0.5764], ["C", 0.8276, 0.9985, 0.5768], ["C", 0.667, 0.1688, 0.575], ["C", 0.8325, 0.4989, 0.5748], ["C", 0.996, 0.8314, 0.5752], ["C", 0.9994, 0.3318, 0.5731], ["Si", 0.1665, 0.6661, 0.5344], ["Si", 0.3322, 0.9991, 0.534], ["Si", 0.1655, 0.1653, 0.5338], ["Si", 0.3336, 0.5014, 0.5335], ["Si", 0.4997, 0.8333, 0.5336], ["Si", 0.4987, 0.3335, 0.534], ["Si", 0.6648, 0.6664, 0.5348], ["Si", 0.8323, 0.9996, 0.535], ["Si", 0.6671, 0.167, 0.5336], ["Si", 0.8335, 0.4999, 0.5335], ["Si", 0.9994, 0.8335, 0.5344], ["Si", 0.0001, 0.333, 0.5334], ["C", 0.1667, 0.5, 0.5207], ["C", 0.3333, 0.8333, 0.5207], ["C", 0.1667, 1.0, 0.5207], ["C", 0.3333, 0.3333, 0.5207], ["C", 0.5, 0.6667, 0.5207], ["C", 0.5, 0.1667, 0.5207], ["C", 0.6667, 0.5, 0.5207], ["C", 0.8333, 0.8333, 0.5207], ["C", 0.6667, 1.0, 0.5207], ["C", 0.8333, 0.3333, 0.5207], ["C", 0.0, 0.6667, 0.5207], ["C", 0.0, 0.1667, 0.5207], ["Si", 0.1667, 0.5, 0.48], ["Si", 0.3333, 0.8333, 0.48], ["Si", 0.1667, 1.0, 0.48], ["Si", 0.3333, 0.3333, 0.48], ["Si", 0.5, 0.6667, 0.48], ["Si", 0.5, 0.1667, 0.48], ["Si", 0.6667, 0.5, 0.48], ["Si", 0.8333, 0.8333, 0.48], ["Si", 0.6667, 1.0, 0.48], ["Si", 0.8333, 0.3333, 0.48], ["Si", 0.0, 0.6667, 0.48], ["Si", 0.0, 0.1667, 0.48], ["C", 0.1667, 0.6667, 0.4665], ["C", 0.3333, 0.0, 0.4665], ["C", 0.1667, 0.1667, 0.4665], ["C", 0.3333, 0.5, 0.4665], ["C", 0.5, 0.8333, 0.4665], ["C", 0.5, 0.3333, 0.4665], ["C", 0.6667, 0.6667, 0.4665], ["C", 0.8333, 0.0, 0.4665], ["C", 0.6667, 0.1667, 0.4665], ["C", 0.8333, 0.5, 0.4665], ["C", 0.0, 0.8333, 0.4665], ["C", 0.0, 0.3333, 0.4665], ["Si", 0.1667, 0.6667, 0.426], ["Si", 0.3333, 0.0, 0.426], ["Si", 0.1667, 0.1667, 0.426], ["Si", 0.3333, 0.5, 0.426], ["Si", 0.5, 0.8333, 0.426], ["Si", 0.5, 0.3333, 0.426], ["Si", 0.6667, 0.6667, 0.426], ["Si", 0.8333, 0.0, 0.426], ["Si", 0.6667, 0.1667, 0.426], ["Si", 0.8333, 0.5, 0.426], ["Si", 0.0, 0.8333, 0.426], ["Si", 0.0, 0.3333, 0.426], ["C", 1.0, 0.5, 0.4126], ["C", 0.1667, 0.8333, 0.4126], ["C", 0.0, 0.0, 0.4126], ["C", 0.1667, 0.3333, 0.4126], ["C", 0.3333, 0.6667, 0.4126], ["C", 0.3333, 0.1667, 0.4126], ["C", 0.5, 0.5, 0.4126], ["C", 0.6667, 0.8333, 0.4126], ["C", 0.5, 1.0, 0.4126], ["C", 0.6667, 0.3333, 0.4126], ["C", 0.8333, 0.6667, 0.4126], ["C", 0.8333, 0.1667, 0.4126], ["Si", 1.0, 0.5, 0.372], ["Si", 0.1667, 0.8333, 0.372], ["Si", 0.0, 0.0, 0.372], ["Si", 0.1667, 0.3333, 0.372], ["Si", 0.3333, 0.6667, 0.372], ["Si", 0.3333, 0.1667, 0.372], ["Si", 0.5, 0.5, 0.372], ["Si", 0.6667, 0.8333, 0.372], ["Si", 0.5, 1.0, 0.372], ["Si", 0.6667, 0.3333, 0.372], ["Si", 0.8333, 0.6667, 0.372], ["Si", 0.8333, 0.1667, 0.372], ["C", 0.1667, 0.6667, 0.3584], ["C", 0.3333, 0.0, 0.3584], ["C", 0.1667, 0.1667, 0.3584], ["C", 0.3333, 0.5, 0.3584], ["C", 0.5, 0.8333, 0.3584], ["C", 0.5, 0.3333, 0.3584], ["C", 0.6667, 0.6667, 0.3584], ["C", 0.8333, 0.0, 0.3584], ["C", 0.6667, 0.1667, 0.3584], ["C", 0.8333, 0.5, 0.3584], ["C", 0.0, 0.8333, 0.3584], ["C", 0.0, 0.3333, 0.3584], ["H", 0.1667, 0.6667, 0.3355], ["H", 0.3333, 0.0, 0.3355], ["H", 0.1667, 0.1667, 0.3355], ["H", 0.3333, 0.5, 0.3355], ["H", 0.5, 0.8333, 0.3355], ["H", 0.5, 0.3333, 0.3355], ["H", 0.6667, 0.6667, 0.3355], ["H", 0.8333, 0.0, 0.3355], ["H", 0.6667, 0.1667, 0.3355], ["H", 0.8333, 0.5, 0.3355], ["H", 0.0, 0.8333, 0.3355], ["H", 0.0, 0.3333, 0.3355], ["Si", 0.0024, 0.502, 0.0001], ["Si", 0.1706, 0.8382, 0.0009], ["Si", 0.997, 0.9976, 0.9991], ["Si", 0.1631, 0.3393, 0.9991], ["Si", 0.3407, 0.6729, 0.9998], ["Si", 0.3337, 0.1664, 0.0004], ["Si", 0.5085, 0.5049, 0.0002], ["Si", 0.6607, 0.8354, 0.0011], ["Si", 0.496, 0.0029, 0.0026], ["Si", 0.6693, 0.3336, 0.001], ["Si", 0.832, 0.6762, 0.9994], ["Si", 0.8276, 0.1696, 0.0001], ["C", 0.17, 0.6691, 0.0125], ["C", 0.3315, 0.0027, 0.0161], ["C", 0.1649, 0.1697, 0.011], ["C", 0.3363, 0.5021, 0.0121], ["C", 0.4989, 0.8376, 0.015], ["C", 0.5011, 0.3346, 0.0129], ["C", 0.6669, 0.6719, 0.0147], ["C", 0.832, 0.0025, 0.0122], ["C", 0.6643, 0.1671, 0.015], ["C", 0.8351, 0.5066, 0.012], ["C", 0.0013, 0.8351, 0.0132], ["C", 0.9968, 0.3338, 0.014], ["Si", 0.1675, 0.6672, 0.0538], ["Si", 0.333, 0.0004, 0.0553], ["Si", 0.1661, 0.1671, 0.0532], ["Si", 0.334, 0.5004, 0.0535], ["Si", 0.4996, 0.8338, 0.0548], ["Si", 0.5001, 0.3333, 0.0539], ["Si", 0.6667, 0.6676, 0.0545], ["Si", 0.8332, 0.0006, 0.0536], ["Si", 0.6663, 0.1666, 0.0548], ["Si", 0.8339, 0.5016, 0.0535], ["Si", 0.0001, 0.8334, 0.0539], ["Si", 0.9992, 0.3331, 0.0542], ["C", 0.1667, 0.5, 0.0674], ["C", 0.3333, 0.8333, 0.0674], ["C", 0.1667, 1.0, 0.0674], ["C", 0.3333, 0.3333, 0.0674], ["C", 0.5, 0.6667, 0.0674], ["C", 0.5, 0.1667, 0.0674], ["C", 0.6667, 0.5, 0.0674], ["C", 0.8333, 0.8333, 0.0674], ["C", 0.6667, 1.0, 0.0674], ["C", 0.8333, 0.3333, 0.0674], ["C", 0.0, 0.6667, 0.0674], ["C", 0.0, 0.1667, 0.0674], ["Si", 0.1667, 0.5, 0.1081], ["Si", 0.3333, 0.8333, 0.1081], ["Si", 0.1667, 1.0, 0.1081], ["Si", 0.3333, 0.3333, 0.1081], ["Si", 0.5, 0.6667, 0.1081], ["Si", 0.5, 0.1667, 0.1081], ["Si", 0.6667, 0.5, 0.1081], ["Si", 0.8333, 0.8333, 0.1081], ["Si", 0.6667, 1.0, 0.1081], ["Si", 0.8333, 0.3333, 0.1081], ["Si", 0.0, 0.6667, 0.1081], ["Si", 0.0, 0.1667, 0.1081], ["C", 0.1667, 0.6667, 0.1216], ["C", 0.3333, 0.0, 0.1216], ["C", 0.1667, 0.1667, 0.1216], ["C", 0.3333, 0.5, 0.1216], ["C", 0.5, 0.8333, 0.1216], ["C", 0.5, 0.3333, 0.1216], ["C", 0.6667, 0.6667, 0.1216], ["C", 0.8333, 0.0, 0.1216], ["C", 0.6667, 0.1667, 0.1216], ["C", 0.8333, 0.5, 0.1216], ["C", 0.0, 0.8333, 0.1216], ["C", 0.0, 0.3333, 0.1216], ["Si", 0.1667, 0.6667, 0.1621], ["Si", 0.3333, 0.0, 0.1621], ["Si", 0.1667, 0.1667, 0.1621], ["Si", 0.3333, 0.5, 0.1621], ["Si", 0.5, 0.8333, 0.1621], ["Si", 0.5, 0.3333, 0.1621], ["Si", 0.6667, 0.6667, 0.1621], ["Si", 0.8333, 0.0, 0.1621], ["Si", 0.6667, 0.1667, 0.1621], ["Si", 0.8333, 0.5, 0.1621], ["Si", 0.0, 0.8333, 0.1621], ["Si", 0.0, 0.3333, 0.1621], ["C", 1.0, 0.5, 0.1755], ["C", 0.1667, 0.8333, 0.1755], ["C", 0.0, 0.0, 0.1755], ["C", 0.1667, 0.3333, 0.1755], ["C", 0.3333, 0.6667, 0.1755], ["C", 0.3333, 0.1667, 0.1755], ["C", 0.5, 0.5, 0.1755], ["C", 0.6667, 0.8333, 0.1755], ["C", 0.5, 1.0, 0.1755], ["C", 0.6667, 0.3333, 0.1755], ["C", 0.8333, 0.6667, 0.1755], ["C", 0.8333, 0.1667, 0.1755], ["Si", 1.0, 0.5, 0.2161], ["Si", 0.1667, 0.8333, 0.2161], ["Si", 0.0, 0.0, 0.2161], ["Si", 0.1667, 0.3333, 0.2161], ["Si", 0.3333, 0.6667, 0.2161], ["Si", 0.3333, 0.1667, 0.2161], ["Si", 0.5, 0.5, 0.2161], ["Si", 0.6667, 0.8333, 0.2161], ["Si", 0.5, 1.0, 0.2161], ["Si", 0.6667, 0.3333, 0.2161], ["Si", 0.8333, 0.6667, 0.2161], ["Si", 0.8333, 0.1667, 0.2161], ["C", 0.1667, 0.6667, 0.2297], ["C", 0.3333, 0.0, 0.2297], ["C", 0.1667, 0.1667, 0.2297], ["C", 0.3333, 0.5, 0.2297], ["C", 0.5, 0.8333, 0.2297], ["C", 0.5, 0.3333, 0.2297], ["C", 0.6667, 0.6667, 0.2297], ["C", 0.8333, 0.0, 0.2297], ["C", 0.6667, 0.1667, 0.2297], ["C", 0.8333, 0.5, 0.2297], ["C", 0.0, 0.8333, 0.2297], ["C", 0.0, 0.3333, 0.2297], ["H", 0.1667, 0.6667, 0.2526], ["H", 0.3333, 0.0, 0.2526], ["H", 0.1667, 0.1667, 0.2526], ["H", 0.3333, 0.5, 0.2526], ["H", 0.5, 0.8333, 0.2526], ["H", 0.5, 0.3333, 0.2526], ["H", 0.6667, 0.6667, 0.2526], ["H", 0.8333, 0.0, 0.2526], ["H", 0.6667, 0.1667, 0.2526], ["H", 0.8333, 0.5, 0.2526], ["H", 0.0, 0.8333, 0.2526], ["H", 0.0, 0.3333, 0.2526], ["B", 0.5659, 0.4526, 0.9063], ["O", 0.8241, 0.8479, 0.8164], ["O", 0.3717, 0.691, 0.9647], ["O", 0.2797, 0.4597, 0.6631], ["B", 0.7427, 0.911, 0.8126], ["B", 0.0319, 0.9787, 0.6508], ["O", 0.8029, 0.1781, 0.9651], ["O", 0.6547, 0.4681, 0.7217], ["B", 0.0108, 0.5347, 0.753], ["O", 0.0018, 0.818, 0.8926], ["B", 0.2315, 0.2604, 0.7492], ["O", 0.4143, 0.8849, 0.8863], ["B", 0.5259, 0.8766, 0.8985], ["O", 0.0833, 0.4913, 0.8733], ["O", 0.5196, 0.9717, 0.7057], ["O", 0.8535, 0.8686, 0.9217], ["O", 0.8626, 0.2047, 0.8019], ["O", 0.0444, 0.1075, 0.7071], ["O", 0.4878, 0.8116, 0.6661], ["N", 0.8124, 0.7006, 0.9626], ["B", 0.4903, 0.7738, 0.6384], ["B", 0.2041, 0.2788, 0.8328], ["B", 0.1643, 0.438, 0.8622], ["B", 0.8851, 0.8451, 0.9492], ["B", 0.6287, 0.5483, 0.7025], ["O", 0.5709, 0.5014, 0.6762], ["O", 0.8139, 0.9276, 0.7246], ["O", 0.7905, 0.2409, 0.8486], ["O", 0.2066, 0.8724, 0.966], ["O", 0.4255, 0.2549, 0.6661], ["O", 0.547, 0.5157, 0.9656], ["N", 0.1872, 0.1233, 0.7639], ["O", 0.8604, 0.2054, 0.6233], ["O", 0.9101, 0.5668, 0.7589], ["N", 0.3428, 0.9949, 0.6572], ["B", 0.5793, 0.1084, 0.6938], ["N", 0.3577, 0.1253, 0.8012], ["O", 0.3894, 0.0799, 0.7504], ["B", 0.0648, 0.8189, 0.8669], ["O", 0.6325, 0.8302, 0.9662], ["B", 0.1439, 0.0693, 0.6963], ["O", 0.1694, 0.3475, 0.7524], ["O", 0.1595, 0.8244, 0.6227], ["O", 0.5331, 0.616, 0.7764], ["O", 0.4249, 0.7749, 0.7717], ["O", 0.1161, 0.3335, 0.8414], ["B", 0.4505, 0.1731, 0.8246], ["O", 0.0011, 0.8233, 0.8416], ["N", 0.8443, 0.8897, 0.8686], ["O", 0.6029, 0.1207, 0.6645], ["O", 0.1799, 0.3448, 0.6199], ["B", 0.4189, 0.078, 0.7777], ["O", 0.1378, 0.6146, 0.7397], ["O", 0.015, 0.3399, 0.6621], ["O", 0.8609, 0.5971, 0.669], ["O", 0.6843, 0.3213, 0.9664], ["O", 0.8233, 0.6457, 0.6222], ["B", 0.8056, 0.1635, 0.8284], ["O", 0.9775, 0.3857, 0.7652], ["O", 0.6617, 0.5759, 0.9208], ["B", 0.2106, 0.8655, 0.6506], ["N", 0.1615, 0.0763, 0.6654], ["B", 0.4862, 0.0386, 0.6477], ["O", 0.6225, 0.2328, 0.7085], ["O", 0.5131, 0.0302, 0.7869], ["O", 0.3397, 0.2786, 0.7318], ["B", 0.7525, 0.9506, 0.8658], ["O", 0.5122, 0.8014, 0.9226], ["B", 0.6515, 0.3398, 0.728], ["B", 0.2671, 0.7973, 0.8869], ["B", 0.8966, 0.8559, 0.8953], ["O", 0.9192, 0.1678, 0.741], ["B", 0.6813, 0.2679, 0.8572], ["O", 0.467, 0.0024, 0.9671], ["N", 0.5481, 0.2111, 0.8436], ["O", 0.7654, 0.0153, 0.8362], ["B", 0.091, 0.4349, 0.9506], ["B", 0.7789, 0.5498, 0.6446], ["O", 0.6942, 0.3313, 0.7548], ["B", 0.1477, 0.4303, 0.6743], ["B", 0.3133, 0.1243, 0.6531], ["O", 0.2191, 0.0338, 0.7144], ["O", 0.9339, 0.8465, 0.6639], ["O", 0.3374, 0.7294, 0.7081], ["O", 0.5162, 0.0052, 0.6209], ["B", 0.4467, 0.8372, 0.6927], ["O", 0.7192, 0.3489, 0.882], ["O", 0.6857, 0.5177, 0.783], ["B", 0.2866, 0.1175, 0.7395], ["B", 0.8765, 0.3286, 0.7894], ["B", 0.5035, 0.7758, 0.9512], ["O", 0.3599, 0.6926, 0.6231], ["O", 0.2, 0.6879, 0.9066], ["B", 0.5293, 0.7382, 0.7794], ["B", 0.5206, 0.9108, 0.7837], ["B", 0.0264, 0.2931, 0.7513], ["O", 0.1122, 0.7756, 0.6709], ["O", 0.9956, 0.9988, 0.6235], ["B", 0.9291, 0.063, 0.7245], ["O", 0.6565, 0.9501, 0.8837], ["B", 0.8925, 0.8543, 0.8417], ["B", 0.9702, 0.7419, 0.6682], ["O", 0.977, 0.9685, 0.9643], ["O", 0.5454, 0.3215, 0.9161], ["B", 0.3822, 0.4275, 0.8675], ["O", 0.6959, 0.2135, 0.9234], ["O", 0.1937, 0.824, 0.866], ["N", 0.6331, 0.8774, 0.7932], ["O", 0.6649, 0.6893, 0.7086], ["B", 0.6729, 0.5939, 0.9497], ["O", 0.4397, 0.4781, 0.6241], ["O", 0.315, 0.1566, 0.6221], ["O", 0.0954, 0.4421, 0.9217], ["O", 0.3361, 0.3263, 0.8461], ["O", 0.3015, 0.4918, 0.8738], ["B", 0.302, 0.4267, 0.6361], ["B", 0.6507, 0.2924, 0.9073], ["B", 0.6656, 0.6189, 0.7711], ["O", 0.157, 0.1766, 0.8126], ["B", 0.2315, 0.1392, 0.7926], ["B", 0.5445, 0.3794, 0.6613], ["O", 0.9885, 0.4663, 0.6228], ["B", 0.2099, 0.6126, 0.7152], ["O", 0.1499, 0.3611, 0.9643], ["O", 0.0205, 0.4948, 0.9652], ["O", 0.621, 0.8139, 0.6245], ["B", 0.1243, 0.5433, 0.9011], ["B", 0.7503, 0.7825, 0.7294], ["B", 0.3361, 0.0023, 0.9637], ["B", 0.7255, 0.2348, 0.9519], ["O", 0.3368, 0.132, 0.9657], ["O", 0.5043, 0.469, 0.8824], ["O", 0.1412, 0.4857, 0.7002], ["O", 0.8151, 0.4015, 0.7984], ["O", 0.7668, 0.7351, 0.7556], ["B", 0.9573, 0.3358, 0.6362], ["O", 0.6591, 0.4107, 0.6411], ["B", 0.7721, 0.4587, 0.7734]]}, "structure_after_r2scan": {"lattice_angstrom": [[9.228, 5.328, 0.0], [-9.228, 5.328, 0.0], [0.0, 0.0, 46.597]], "sites_fractional": [["Si", 0.0008, 0.4939, 0.5879], ["Si", 0.1656, 0.8308, 0.5881], ["Si", 0.9999, 0.9988, 0.5898], ["Si", 0.169, 0.3322, 0.5853], ["Si", 0.3363, 0.6697, 0.5875], ["Si", 0.3283, 0.1595, 0.5885], ["Si", 0.4889, 0.4954, 0.5894], ["Si", 0.6578, 0.8281, 0.5897], ["Si", 0.5, 0.9979, 0.5865], ["Si", 0.6645, 0.3342, 0.5842], ["Si", 0.8296, 0.6635, 0.5878], ["Si", 0.8385, 0.1716, 0.5893], ["C", 0.1654, 0.6638, 0.5753], ["C", 0.3324, 0.997, 0.5742], ["C", 0.1647, 0.1628, 0.574], ["C", 0.3328, 0.502, 0.5732], ["C", 0.4999, 0.8335, 0.5731], ["C", 0.4965, 0.332, 0.5757], ["C", 0.6614, 0.6626, 0.576], ["C", 0.8298, 0.9979, 0.5774], ["C", 0.6687, 0.1691, 0.5751], ["C", 0.8339, 0.4984, 0.5747], ["C", 0.9976, 0.8312, 0.5753], ["C", 0.0013, 0.3313, 0.5732], ["Si", 0.1667, 0.6658, 0.5344], ["Si", 0.3325, 0.9989, 0.5342], ["Si", 0.1657, 0.165, 0.5341], ["Si", 0.3338, 0.5012, 0.5336], ["Si", 0.4998, 0.8329, 0.5337], ["Si", 0.4992, 0.3333, 0.5341], ["Si", 0.665, 0.6661, 0.5348], ["Si", 0.8327, 0.9996, 0.5354], ["Si", 0.6675, 0.1674, 0.5339], ["Si", 0.8336, 0.4996, 0.5337], ["Si", 0.9996, 0.8335, 0.5346], ["Si", 0.0004, 0.3328, 0.5336], ["C", 0.1667, 0.5, 0.5207], ["C", 0.3333, 0.8333, 0.5207], ["C", 0.1667, 1.0, 0.5207], ["C", 0.3333, 0.3333, 0.5207], ["C", 0.5, 0.6667, 0.5207], ["C", 0.5, 0.1667, 0.5207], ["C", 0.6667, 0.5, 0.5207], ["C", 0.8333, 0.8333, 0.5207], ["C", 0.6667, 1.0, 0.5207], ["C", 0.8333, 0.3333, 0.5207], ["C", 0.0, 0.6667, 0.5207], ["C", 0.0, 0.1667, 0.5207], ["Si", 0.1667, 0.5, 0.48], ["Si", 0.3333, 0.8333, 0.48], ["Si", 0.1667, 1.0, 0.48], ["Si", 0.3333, 0.3333, 0.48], ["Si", 0.5, 0.6667, 0.48], ["Si", 0.5, 0.1667, 0.48], ["Si", 0.6667, 0.5, 0.48], ["Si", 0.8333, 0.8333, 0.48], ["Si", 0.6667, 1.0, 0.48], ["Si", 0.8333, 0.3333, 0.48], ["Si", 0.0, 0.6667, 0.48], ["Si", 0.0, 0.1667, 0.48], ["C", 0.1667, 0.6667, 0.4665], ["C", 0.3333, 0.0, 0.4665], ["C", 0.1667, 0.1667, 0.4665], ["C", 0.3333, 0.5, 0.4665], ["C", 0.5, 0.8333, 0.4665], ["C", 0.5, 0.3333, 0.4665], ["C", 0.6667, 0.6667, 0.4665], ["C", 0.8333, 0.0, 0.4665], ["C", 0.6667, 0.1667, 0.4665], ["C", 0.8333, 0.5, 0.4665], ["C", 0.0, 0.8333, 0.4665], ["C", 0.0, 0.3333, 0.4665], ["Si", 0.1667, 0.6667, 0.426], ["Si", 0.3333, 0.0, 0.426], ["Si", 0.1667, 0.1667, 0.426], ["Si", 0.3333, 0.5, 0.426], ["Si", 0.5, 0.8333, 0.426], ["Si", 0.5, 0.3333, 0.426], ["Si", 0.6667, 0.6667, 0.426], ["Si", 0.8333, 0.0, 0.426], ["Si", 0.6667, 0.1667, 0.426], ["Si", 0.8333, 0.5, 0.426], ["Si", 0.0, 0.8333, 0.426], ["Si", 0.0, 0.3333, 0.426], ["C", 1.0, 0.5, 0.4126], ["C", 0.1667, 0.8333, 0.4126], ["C", 0.0, 0.0, 0.4126], ["C", 0.1667, 0.3333, 0.4126], ["C", 0.3333, 0.6667, 0.4126], ["C", 0.3333, 0.1667, 0.4126], ["C", 0.5, 0.5, 0.4126], ["C", 0.6667, 0.8333, 0.4126], ["C", 0.5, 1.0, 0.4126], ["C", 0.6667, 0.3333, 0.4126], ["C", 0.8333, 0.6667, 0.4126], ["C", 0.8333, 0.1667, 0.4126], ["Si", 1.0, 0.5, 0.372], ["Si", 0.1667, 0.8333, 0.372], ["Si", 0.0, 0.0, 0.372], ["Si", 0.1667, 0.3333, 0.372], ["Si", 0.3333, 0.6667, 0.372], ["Si", 0.3333, 0.1667, 0.372], ["Si", 0.5, 0.5, 0.372], ["Si", 0.6667, 0.8333, 0.372], ["Si", 0.5, 1.0, 0.372], ["Si", 0.6667, 0.3333, 0.372], ["Si", 0.8333, 0.6667, 0.372], ["Si", 0.8333, 0.1667, 0.372], ["C", 0.1667, 0.6667, 0.3584], ["C", 0.3333, 0.0, 0.3584], ["C", 0.1667, 0.1667, 0.3584], ["C", 0.3333, 0.5, 0.3584], ["C", 0.5, 0.8333, 0.3584], ["C", 0.5, 0.3333, 0.3584], ["C", 0.6667, 0.6667, 0.3584], ["C", 0.8333, 0.0, 0.3584], ["C", 0.6667, 0.1667, 0.3584], ["C", 0.8333, 0.5, 0.3584], ["C", 0.0, 0.8333, 0.3584], ["C", 0.0, 0.3333, 0.3584], ["H", 0.1667, 0.6667, 0.3355], ["H", 0.3333, 0.0, 0.3355], ["H", 0.1667, 0.1667, 0.3355], ["H", 0.3333, 0.5, 0.3355], ["H", 0.5, 0.8333, 0.3355], ["H", 0.5, 0.3333, 0.3355], ["H", 0.6667, 0.6667, 0.3355], ["H", 0.8333, 0.0, 0.3355], ["H", 0.6667, 0.1667, 0.3355], ["H", 0.8333, 0.5, 0.3355], ["H", 0.0, 0.8333, 0.3355], ["H", 0.0, 0.3333, 0.3355], ["Si", 0.0032, 0.4999, 1.0], ["Si", 0.1704, 0.8361, 0.0009], ["Si", 0.9974, 0.9957, 0.9991], ["Si", 0.1642, 0.3374, 0.9996], ["Si", 0.341, 0.6714, 0.9997], ["Si", 0.334, 0.1652, 0.0001], ["Si", 0.509, 0.5038, 1.0], ["Si", 0.6619, 0.8343, 0.0009], ["Si", 0.497, 0.0014, 0.0024], ["Si", 0.6694, 0.3309, 0.0005], ["Si", 0.8313, 0.6729, 0.9993], ["Si", 0.8293, 0.1684, 0.0003], ["C", 0.1701, 0.6677, 0.0125], ["C", 0.332, 0.0015, 0.016], ["C", 0.1654, 0.1679, 0.0111], ["C", 0.337, 0.501, 0.0122], ["C", 0.4998, 0.8366, 0.0149], ["C", 0.5015, 0.3332, 0.0126], ["C", 0.6672, 0.6707, 0.0146], ["C", 0.8329, 0.0012, 0.0122], ["C", 0.665, 0.1653, 0.015], ["C", 0.8353, 0.504, 0.0118], ["C", 0.0013, 0.8329, 0.0133], ["C", 0.9977, 0.3327, 0.0143], ["Si", 0.1675, 0.6669, 0.0537], ["Si", 0.333, 0.0002, 0.0551], ["Si", 0.1662, 0.1667, 0.0532], ["Si", 0.3343, 0.5003, 0.0535], ["Si", 0.4998, 0.8338, 0.0547], ["Si", 0.5001, 0.3329, 0.0537], ["Si", 0.6667, 0.6674, 0.0544], ["Si", 0.8332, 0.0002, 0.0536], ["Si", 0.6662, 0.1661, 0.0547], ["Si", 0.8339, 0.5011, 0.0534], ["Si", 0.0001, 0.8328, 0.0539], ["Si", 0.9992, 0.3329, 0.0542], ["C", 0.1667, 0.5, 0.0674], ["C", 0.3333, 0.8333, 0.0674], ["C", 0.1667, 1.0, 0.0674], ["C", 0.3333, 0.3333, 0.0674], ["C", 0.5, 0.6667, 0.0674], ["C", 0.5, 0.1667, 0.0674], ["C", 0.6667, 0.5, 0.0674], ["C", 0.8333, 0.8333, 0.0674], ["C", 0.6667, 1.0, 0.0674], ["C", 0.8333, 0.3333, 0.0674], ["C", 0.0, 0.6667, 0.0674], ["C", 0.0, 0.1667, 0.0674], ["Si", 0.1667, 0.5, 0.1081], ["Si", 0.3333, 0.8333, 0.1081], ["Si", 0.1667, 1.0, 0.1081], ["Si", 0.3333, 0.3333, 0.1081], ["Si", 0.5, 0.6667, 0.1081], ["Si", 0.5, 0.1667, 0.1081], ["Si", 0.6667, 0.5, 0.1081], ["Si", 0.8333, 0.8333, 0.1081], ["Si", 0.6667, 1.0, 0.1081], ["Si", 0.8333, 0.3333, 0.1081], ["Si", 0.0, 0.6667, 0.1081], ["Si", 0.0, 0.1667, 0.1081], ["C", 0.1667, 0.6667, 0.1216], ["C", 0.3333, 0.0, 0.1216], ["C", 0.1667, 0.1667, 0.1216], ["C", 0.3333, 0.5, 0.1216], ["C", 0.5, 0.8333, 0.1216], ["C", 0.5, 0.3333, 0.1216], ["C", 0.6667, 0.6667, 0.1216], ["C", 0.8333, 0.0, 0.1216], ["C", 0.6667, 0.1667, 0.1216], ["C", 0.8333, 0.5, 0.1216], ["C", 0.0, 0.8333, 0.1216], ["C", 0.0, 0.3333, 0.1216], ["Si", 0.1667, 0.6667, 0.1621], ["Si", 0.3333, 0.0, 0.1621], ["Si", 0.1667, 0.1667, 0.1621], ["Si", 0.3333, 0.5, 0.1621], ["Si", 0.5, 0.8333, 0.1621], ["Si", 0.5, 0.3333, 0.1621], ["Si", 0.6667, 0.6667, 0.1621], ["Si", 0.8333, 0.0, 0.1621], ["Si", 0.6667, 0.1667, 0.1621], ["Si", 0.8333, 0.5, 0.1621], ["Si", 0.0, 0.8333, 0.1621], ["Si", 0.0, 0.3333, 0.1621], ["C", 1.0, 0.5, 0.1755], ["C", 0.1667, 0.8333, 0.1755], ["C", 0.0, 0.0, 0.1755], ["C", 0.1667, 0.3333, 0.1755], ["C", 0.3333, 0.6667, 0.1755], ["C", 0.3333, 0.1667, 0.1755], ["C", 0.5, 0.5, 0.1755], ["C", 0.6667, 0.8333, 0.1755], ["C", 0.5, 1.0, 0.1755], ["C", 0.6667, 0.3333, 0.1755], ["C", 0.8333, 0.6667, 0.1755], ["C", 0.8333, 0.1667, 0.1755], ["Si", 1.0, 0.5, 0.2161], ["Si", 0.1667, 0.8333, 0.2161], ["Si", 0.0, 0.0, 0.2161], ["Si", 0.1667, 0.3333, 0.2161], ["Si", 0.3333, 0.6667, 0.2161], ["Si", 0.3333, 0.1667, 0.2161], ["Si", 0.5, 0.5, 0.2161], ["Si", 0.6667, 0.8333, 0.2161], ["Si", 0.5, 1.0, 0.2161], ["Si", 0.6667, 0.3333, 0.2161], ["Si", 0.8333, 0.6667, 0.2161], ["Si", 0.8333, 0.1667, 0.2161], ["C", 0.1667, 0.6667, 0.2297], ["C", 0.3333, 0.0, 0.2297], ["C", 0.1667, 0.1667, 0.2297], ["C", 0.3333, 0.5, 0.2297], ["C", 0.5, 0.8333, 0.2297], ["C", 0.5, 0.3333, 0.2297], ["C", 0.6667, 0.6667, 0.2297], ["C", 0.8333, 0.0, 0.2297], ["C", 0.6667, 0.1667, 0.2297], ["C", 0.8333, 0.5, 0.2297], ["C", 0.0, 0.8333, 0.2297], ["C", 0.0, 0.3333, 0.2297], ["H", 0.1667, 0.6667, 0.2526], ["H", 0.3333, 0.0, 0.2526], ["H", 0.1667, 0.1667, 0.2526], ["H", 0.3333, 0.5, 0.2526], ["H", 0.5, 0.8333, 0.2526], ["H", 0.5, 0.3333, 0.2526], ["H", 0.6667, 0.6667, 0.2526], ["H", 0.8333, 0.0, 0.2526], ["H", 0.6667, 0.1667, 0.2526], ["H", 0.8333, 0.5, 0.2526], ["H", 0.0, 0.8333, 0.2526], ["H", 0.0, 0.3333, 0.2526], ["B", 0.6201, 0.4998, 0.9037], ["O", 0.8494, 0.8012, 0.8166], ["O", 0.3732, 0.6903, 0.9648], ["O", 0.286, 0.451, 0.6637], ["B", 0.7663, 0.8627, 0.8138], ["B", 0.0434, 0.976, 0.6513], ["O", 0.8101, 0.1786, 0.9653], ["O", 0.7021, 0.4475, 0.7232], ["B", 0.0508, 0.4991, 0.7607], ["O", 0.0623, 0.7975, 0.89], ["B", 0.279, 0.2419, 0.7529], ["O", 0.4502, 0.7958, 0.8747], ["B", 0.5504, 0.8304, 0.8959], ["O", 0.1047, 0.4233, 0.8727], ["O", 0.539, 0.9505, 0.7058], ["O", 0.9209, 0.8567, 0.9199], ["O", 0.8919, 0.1598, 0.8081], ["O", 0.0723, 0.0914, 0.7102], ["O", 0.4833, 0.7854, 0.6663], ["N", 0.8146, 0.6979, 0.9623], ["B", 0.4899, 0.7598, 0.6382], ["B", 0.254, 0.233, 0.8342], ["B", 0.1943, 0.3745, 0.8646], ["B", 0.9102, 0.8398, 0.9487], ["B", 0.6704, 0.5286, 0.7055], ["O", 0.5949, 0.4818, 0.6806], ["O", 0.8676, 0.8998, 0.7335], ["O", 0.7968, 0.1784, 0.854], ["O", 0.2064, 0.8696, 0.966], ["O", 0.4401, 0.2442, 0.666], ["O", 0.5492, 0.5185, 0.9656], ["N", 0.2294, 0.0975, 0.7646], ["O", 0.8664, 0.2078, 0.6236], ["O", 0.9492, 0.5295, 0.7666], ["N", 0.3531, 0.9868, 0.6556], ["B", 0.6019, 0.0874, 0.6939], ["N", 0.3777, 0.0466, 0.7987], ["O", 0.431, 0.0593, 0.7472], ["B", 0.1096, 0.7838, 0.8632], ["O", 0.6343, 0.8288, 0.9658], ["B", 0.1705, 0.0598, 0.6969], ["O", 0.2165, 0.3267, 0.7586], ["O", 0.1598, 0.8207, 0.6225], ["O", 0.5656, 0.5707, 0.777], ["O", 0.4586, 0.7282, 0.7703], ["O", 0.1517, 0.2635, 0.8455], ["B", 0.4561, 0.0696, 0.8235], ["O", 0.0357, 0.7819, 0.8391], ["N", 0.8856, 0.8484, 0.8681], ["O", 0.6132, 0.0995, 0.6644], ["O", 0.1842, 0.344, 0.62], ["B", 0.4527, 0.0304, 0.7735], ["O", 0.1754, 0.5757, 0.7465], ["O", 0.0226, 0.3453, 0.6622], ["O", 0.8742, 0.5918, 0.6673], ["O", 0.6838, 0.3138, 0.9662], ["O", 0.82, 0.643, 0.622], ["B", 0.8225, 0.1092, 0.8332], ["O", 0.0206, 0.3527, 0.774], ["O", 0.6453, 0.6151, 0.9205], ["B", 0.2189, 0.8596, 0.65], ["N", 0.1748, 0.0685, 0.6658], ["B", 0.496, 0.0269, 0.6475], ["O", 0.6601, 0.2142, 0.7082], ["O", 0.5543, 0.9892, 0.7803], ["O", 0.385, 0.2657, 0.7345], ["B", 0.7825, 0.8964, 0.8674], ["O", 0.5064, 0.8128, 0.9235], ["B", 0.6958, 0.3171, 0.7289], ["B", 0.3038, 0.7377, 0.8785], ["B", 0.9544, 0.8312, 0.8937], ["O", 0.9656, 0.1389, 0.7497], ["B", 0.6707, 0.1857, 0.8578], ["O", 0.4668, 0.9995, 0.967], ["N", 0.5412, 0.0912, 0.8445], ["O", 0.7797, 0.958, 0.8388], ["B", 0.0853, 0.4224, 0.951], ["B", 0.787, 0.546, 0.6438], ["O", 0.7398, 0.3013, 0.755], ["B", 0.155, 0.4232, 0.6753], ["B", 0.325, 0.1169, 0.6528], ["O", 0.2572, 0.0295, 0.7128], ["O", 0.9452, 0.8413, 0.6633], ["O", 0.3558, 0.7093, 0.7113], ["O", 0.5269, 0.999, 0.6202], ["B", 0.4578, 0.8147, 0.694], ["O", 0.6822, 0.2909, 0.8763], ["O", 0.712, 0.4682, 0.7859], ["B", 0.3277, 0.1015, 0.7387], ["B", 0.9056, 0.2835, 0.7953], ["B", 0.5044, 0.7786, 0.9513], ["O", 0.3597, 0.686, 0.6226], ["O", 0.2301, 0.6412, 0.9001], ["B", 0.5609, 0.6924, 0.7794], ["B", 0.5545, 0.8657, 0.7814], ["B", 0.0724, 0.2655, 0.7593], ["O", 0.1235, 0.7705, 0.6707], ["O", 0.0056, 0.0011, 0.6242], ["B", 0.9724, 0.0389, 0.7312], ["O", 0.6942, 0.8875, 0.8884], ["B", 0.9265, 0.8118, 0.8407], ["B", 0.9819, 0.737, 0.6676], ["O", 0.9826, 0.9659, 0.9644], ["O", 0.6528, 0.4041, 0.9163], ["B", 0.4351, 0.4128, 0.8648], ["O", 0.7222, 0.2255, 0.9225], ["O", 0.2328, 0.778, 0.8598], ["N", 0.6613, 0.8321, 0.7937], ["O", 0.719, 0.6726, 0.7119], ["B", 0.6711, 0.6084, 0.9495], ["O", 0.4445, 0.4753, 0.624], ["O", 0.3241, 0.1548, 0.6221], ["O", 0.0785, 0.4144, 0.9221], ["O", 0.3975, 0.3158, 0.8427], ["O", 0.332, 0.4403, 0.8763], ["B", 0.307, 0.4227, 0.6362], ["B", 0.6851, 0.3055, 0.9047], ["B", 0.6986, 0.573, 0.7736], ["O", 0.2065, 0.1221, 0.8159], ["B", 0.2674, 0.0868, 0.7927], ["B", 0.5609, 0.3675, 0.6627], ["O", 0.9918, 0.4677, 0.6226], ["B", 0.2331, 0.588, 0.7193], ["O", 0.1505, 0.3557, 0.9649], ["O", 0.0209, 0.4896, 0.9651], ["O", 0.6203, 0.8028, 0.6242], ["B", 0.1383, 0.4966, 0.8986], ["B", 0.7993, 0.7529, 0.7347], ["B", 0.3363, 0.9992, 0.9636], ["B", 0.7369, 0.2385, 0.9515], ["O", 0.3371, 0.1292, 0.9655], ["O", 0.5704, 0.4837, 0.8762], ["O", 0.1524, 0.4701, 0.7023], ["O", 0.8276, 0.342, 0.8021], ["O", 0.806, 0.6904, 0.7597], ["B", 0.9629, 0.3388, 0.6364], ["O", 0.669, 0.4049, 0.6402], ["B", 0.8032, 0.4141, 0.7769]]}, "definitions": "The barrier for holes is the channel's valence edge less the insulator's, and that for electrons is the insulator's conduction edge less the channel's. By our own rule, the glass's valence edge passes over one filled level for every 20 anions, which in oxides usually puts it 0.2 to 0.7 eV under the highest, and with nitrogen can put it further. Its conduction edge passes over up to as many empty levels that are spread over fewer than ten atoms.", "run_times": ["r²SCAN and HSE06 on the channel's crystal (8 atoms): 8 s on 16 vCPUs (Intel Xeon).", "melt, quench and vibrations of the glass with PET-MAD, 6 runs (136 atoms): 3,116 to 3,662 s each on 4 vCPUs (AMD EPYC).", "r²SCAN relaxation of the glass in the DFT code, 6 runs (136 atoms): 267 to 614 s each on 16 vCPUs (AMD EPYC).", "levels of the glass in the DFT code, once with HSE06 and twice with dielectric-dependent PBE0, 6 runs (136 atoms): 263 to 459 s each on 16 vCPUs (AMD EPYC, Intel Xeon).", "melt and quench of the insulator on the channel with PET-MAD, 10 runs (306 atoms): 1,267 to 2,378 s each on 16 vCPUs (AMD EPYC).", "r²SCAN relaxation of the stack in the DFT code, 10 runs (402 atoms): 190 to 589 s each on 16 vCPUs (AMD EPYC, Intel Xeon)."]}